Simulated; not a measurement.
{"formula": "Y5Cu2Te", "space_group": "I4/mcm", "property": "plasma frequency and Fermi velocity", "method": {"name": "r²SCAN", "program": "The DFT code and BoltzTraP2 26.3.1", "known_error": "In our tests on 28 metals, its plasma frequencies missed the measured ones by 13% in the median and were mostly too high, most of all in the magnets Fe and FeSn, at 1.7 and 2.6 times the measured."}, "notes": ["BoltzTraP2 interpolated the bands from 905 irreducible k-points. The sums over the Fermi surface are at 300 K, without spin–orbit coupling. The plasma frequency is Drude's, unscreened. All electrons are taken to have one mean free path λ, which isn't calculated. Correlations that make electrons heavier are left out."], "structure": {"cell": {"a": 7.982, "c": 12.758}, "sites": [["Y", "4c", 0, 0, 0], ["Y", "16l", 0.1532, 0.6532, 0.1384], ["Cu", "8h", 0.3662, 0.8662, 0], ["Te", "4a", 0, 0, 0.25]], "relaxed_in": "r²SCAN", "starting_structure": "a calculated one from the Alexandria database"}, "values": {"plasma_frequency_eV": 1.53, "rms_fermi_velocity_1e5_m_per_s": 2.12, "resistivity_times_mean_free_path_1e-16_ohm_m2": 49.5, "lowest_plasma_frequency_eV": 1.25, "highest_plasma_frequency_eV": 1.99, "resistivity_times_mean_free_path_along_best_axis_1e-16_ohm_m2": 33.8, "resistivity_times_mean_free_path_along_worst_axis_1e-16_ohm_m2": 64.5}, "ground_state": {"method": "r²SCAN", "program": "dft", "energy_above_hull_meV_per_atom": 13, "magnetic_order": "none"}, "notes_on_the_results": {"notes": ["The plasma frequency is 1.25 eV in the ab plane and 1.99 along c, with a root mean square of 1.53. On their own k-mesh, these sums have 0.51 states per eV and atom at the Fermi level.", "The resistivity times λ is 64.5 × 10⁻¹⁶ Ω m² in the ab plane and 33.8 along c, with a harmonic mean of 49.5."]}, "run_times": {"this_property": ["r²SCAN single point with band energies, 9 runs (16 atoms, 5×5×5 k-mesh): from 11 s (bands at 27 k-points) to 69 s (bands at 905 k-points) on 16 vCPUs (AMD EPYC), summing to 5.0 min.", "BoltzTraP2, band interpolation and Boltzmann transport, 5 runs (16 atoms, 13 bands): from 3 s (27 irreducible k-points) to 11 s (905 irreducible k-points) on 4 vCPUs (AMD EPYC), summing to 26 s.", "Together these used 82 vCPU-minutes."]}}